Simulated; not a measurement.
{"material": "amorphous Y₇₀Al₁₁Zr₁₀Hf₉ oxide", "nominal_atomic_percent": {"Al": 4.24, "Hf": 3.47, "O": 61.46, "Y": 26.97, "Zr": 3.85}, "how_its_cells_were_made": "The learned potential PET-MAD-S 1.6 cooled 6 melts of about 101 atoms (starting temperature 3400 to 4300 K) at 75 to 94 K/ps, with its pressure corrected to DFT's, to 45% of their starting temperature, and then to 300 K in a few ps. VASP, in r²SCAN+rVV10 without spin, then relaxed each glass's atoms and volume at 0 K. Springs kept the hot anions from pairing. So fast a quench leaves more disorder than a real glass has, and the composition may really crystallise or unmix.", "cell": "Number 3 of 6. One cell's values scatter about the glass's.", "atoms_in_the_cell": {"Al": 5, "Hf": 3, "O": 62, "Y": 27, "Zr": 4}, "structure": {"method": "A learned potential's quench, last relaxed in r²SCAN+rVV10 by our DFT code.", "cubic_cell_side_angstrom": 11.202, "positions_angstrom": {"Al": [[8.98, 7.82, 7.47], [0.52, 0.77, 8.55], [4.45, 9.33, 3.78], [0.31, 3.19, 2.34], [2.51, 5.5, 2.93]], "Hf": [[8.1, 2.38, 9.89], [9.22, 6.26, 2.29], [7.87, 9.72, 10.06]], "O": [[1.8, 7.57, 6.2], [6.25, 1.64, 0.12], [4.71, 7.9, 4.7], [10.28, 8.06, 6.3], [6.3, 3.67, 2.41], [3.58, 0.47, 10.92], [10.18, 1.85, 2.81], [4.68, 9.98, 8.25], [5.18, 4.14, 6.55], [8.17, 4.52, 6.67], [6.05, 0.96, 6.91], [4.47, 10.5, 5.11], [1.08, 5.92, 10.14], [3.41, 7.98, 10.72], [9.74, 10.77, 4.99], [9.73, 6.85, 8.74], [8.56, 2.14, 7.75], [3.52, 2.08, 5.35], [8.24, 9.32, 8.07], [2.65, 5.0, 7.45], [7.51, 0.3, 2.69], [2.99, 4.76, 4.44], [5.06, 5.64, 10.22], [0.82, 2.42, 0.72], [7.82, 7.37, 3.66], [0.2, 5.1, 6.33], [0.86, 0.34, 10.25], [1.37, 4.72, 1.85], [5.88, 9.28, 2.72], [9.47, 9.72, 11.2], [3.65, 1.98, 8.61], [10.51, 11.03, 7.79], [10.32, 7.95, 2.89], [3.24, 9.91, 2.7], [7.46, 6.28, 1.31], [9.98, 4.21, 1.88], [4.86, 7.2, 7.56], [9.92, 6.31, 0.33], [7.61, 3.87, 0.02], [6.93, 2.6, 4.88], [0.8, 2.51, 8.8], [0.66, 11.05, 2.75], [11.09, 2.25, 6.01], [9.48, 5.5, 4.2], [1.0, 9.19, 0.44], [9.48, 4.0, 9.51], [3.31, 3.69, 10.75], [1.55, 11.13, 5.3], [1.79, 7.02, 3.39], [4.74, 1.35, 2.94], [6.26, 3.0, 8.97], [4.02, 5.7, 1.99], [7.33, 7.78, 9.97], [7.28, 10.07, 5.37], [5.92, 5.58, 4.44], [0.96, 8.54, 8.79], [1.32, 2.55, 3.69], [6.0, 9.98, 10.75], [1.95, 11.02, 8.03], [7.66, 0.37, 9.27], [9.2, 1.64, 0.16], [7.55, 7.31, 6.56]], "Y": [[3.62, 0.47, 6.82], [0.99, 6.44, 7.96], [4.31, 4.17, 8.58], [8.4, 9.53, 3.61], [5.0, 3.57, 4.15], [10.82, 8.0, 10.48], [1.8, 3.45, 5.81], [5.19, 7.89, 9.58], [8.18, 2.52, 1.98], [2.39, 9.81, 9.99], [2.99, 5.92, 0.02], [0.71, 9.57, 6.76], [2.75, 0.75, 3.58], [8.12, 5.82, 10.33], [5.51, 11.14, 1.37], [5.52, 3.76, 0.48], [11.03, 4.35, 11.04], [8.52, 0.01, 7.03], [1.24, 8.96, 2.49], [5.43, 0.68, 9.38], [3.75, 6.34, 5.93], [5.88, 6.93, 2.68], [10.08, 3.66, 7.39], [5.79, 8.91, 6.52], [6.21, 0.61, 4.53], [0.06, 6.73, 4.84], [10.81, 0.34, 0.82]], "Zr": [[6.79, 2.96, 6.88], [2.33, 1.98, 10.33], [11.02, 0.95, 4.45], [7.72, 5.87, 5.22]]}}, "density": {"method": "The volume that VASP's r²SCAN+rVV10 gave after the learned potential's quench.", "known_error": "It was 4% from the measured density (root mean square) in 45 oxide glasses and dense films.", "g_per_cm3": 5.23}, "thermal_conductivity": {"method": "Calculated by the harmonic theory of Allen and Feldman, in r²SCAN+rVV10 without spin, by our plane-wave PAW DFT code. That relaxed the cell's atoms again at its volume, to 0.003 eV/Å, and found its force constants by perturbation theory, at 500 eV and Γ. They were interpolated to 4×4×4 wavevectors, with the long-ranged forces of the Born charges. A mode's diffusivity sums its couplings to the others by the heat flux, and we gave that sum's delta function a Gaussian's standard deviation of 1 meV, which is four spacings of the lower half of the modes. The modes have Bose–Einstein statistics, and the structure is frozen at every temperature. Anharmonicity, the long free paths of sound waves, any electrons' heat and a film's interfaces are left out.", "known_error": "It usually reads low, and it failed its check on films. For about 55 bulk oxide glasses at room temperature, it gave a median 0.8 of the measured value, and 0.65 to 1.1 for eight in ten. About a quarter of those were measured as diffusivities, which we multiplied by our own heat capacities. For 19 oxide and nitride films the median was 0.8 too, but that range was 0.5 to 1.6, and it predicted the changes between one laboratory's films no better than assuming none. In–Zn and In–Ga–Zn oxides read 0.45 to 0.75, and no oxide of Hf or Zr could be checked. Other temperatures are nearly unchecked, and the cold values can be much lower still, as Si₃N₄'s was at 100 K.", "at_300_k_w_per_m_k": 0.895, "along_x_y_and_z_at_300_k_w_per_m_k": [0.883, 0.906, 0.896], "by_temperature_w_per_m_k": {"100 K": 0.468, "150 K": 0.644, "200 K": 0.762, "250 K": 0.841, "300 K": 0.895, "400 K": 0.959, "500 K": 0.994, "600 K": 1.01}}, "dielectric_response": {"method": "Perturbation theory in r²SCAN+rVV10 by our DFT code, on a shifted 2×2×2 mesh, with the ions' part from the harmonic modes at Γ. One soft mode can dominate that part in a cell.", "known_error": "These weren't themselves checked against measurements. In 356 oxide cells both constants were a median 2% above those of a method in VASP, whose static constant erred by about 25% against measured oxides. That one was 1.6 to 1.8 times too high for five of nine films with much La or Zr, and only 0.4 to 0.6 of the four highest measured constants, those of Nb₂O₅, SrTa₂O₆, LaLuO₃ and a bismuth borate.", "electronic_dielectric_constant": 3.84, "static_dielectric_constant": 17.9, "mean_born_charges_e": {"Al": 2.69, "Hf": 4.41, "O": -2.35, "Y": 3.73, "Zr": 4.64}}, "run_times": ["r²SCAN+rVV10 relaxation, perturbation theory with a field and Allen–Feldman sums in our DFT code (101 atoms): 667 s on 16 vCPUs (AMD EPYC)."]}